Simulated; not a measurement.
{"formula": "La3Y4", "space_group": "I4/mmm", "property": "magnetic moments under pressure", "method": {"name": "r²SCAN, from cells of slightly less and more volume with the shape and atoms relaxed, at 0 K", "program": "dft", "known_error": "In our tests of r²SCAN on three strongly magnetic metals, the net moment's fall with pressure was within 12% of the measured one in two of them, but three times too small in YFe₂, and in 29 crystals whose d ln m/d ln V was 1 or more, another meta-GGA found no magnetic order in half, and typically differed by a factor of two in the rest."}, "notes": ["The remaining notes are on the crystal's structure and ground state.", "r²SCAN can give a metal moments that are too large, or that the real one lacks, and can choose the wrong order."], "structure": {"cell": {"a": 3.735, "c": 35.825}, "sites": [["La", "2a", 0, 0, 0], ["La", "4e", 0, 0, 0.2864], ["Y", "4e", 0, 0, 0.1391], ["Y", "4e", 0, 0, 0.4301]], "relaxed_in": "r²SCAN", "starting_structure": "a calculated one from the Alexandria database"}, "values": {"log_moment_slope_with_log_volume": 1.21, "hydrostatic_bulk_modulus_GPa": 31.5}, "ground_state": {"method": "r²SCAN", "program": "dft", "energy_above_hull_meV_per_atom": 26, "magnetic_order": "antiferromagnetic"}, "notes_on_the_results": {"notes": ["With 2% less and more volume (steps of 0.02 in ln V), and the shape and atoms relaxed, in the same magnetic order, the pressure changes by +0.65 and −0.61 GPa, which is a bulk modulus of 31.5 GPa. Each 1% of volume changes a by 0.35% and c by 0.29%.", "The integral of the spin density's size, which is 0.80 μB per atom, changes by −2.48% when squeezed and by +2.36% when stretched, so d ln m/d ln V is 1.21."]}, "run_times": {"this_property": ["r²SCAN relaxation in a fixed cell, 5 runs (14 atoms, 196 k-points, spin-polarised): from 44 s (2 steps) to 59 s (3 steps) on 16 vCPUs (AMD EPYC), summing to 4.2 min."]}}